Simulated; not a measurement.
{"formula": "Ba2LuPaO6", "space_group": "Fm-3m", "property": "refractive index and optical absorption", "method": {"name": "r²SCAN by independent particles, moved to HSE06's gap, without excitons, local fields, phonons or spin–orbit coupling", "program": "dft", "known_error": "In our tests on 54 crystals with direct gaps over 1.2 eV, it missed the refractive index measured below the gap by 3% on average, while Abbe numbers were about a quarter too high, and absorption near the edge was often only half the measured."}, "notes": ["If p, d or f levels of Pa form a band edge, spin–orbit coupling mixes them, which can brighten a weak or forbidden transition, though not one that parity forbids. r²SCAN misplaces the f levels of Pa, so the transitions from or to them are unreliable.", "r²SCAN puts lutetium's filled 4f level too high, so it may form the valence top here or mix into it, where a real crystal's doesn't.", "The onsets share the error of HSE06's gap. In our three tests on gaps that end in an empty f level, HSE06 without spin–orbit coupling lay 0 to 1.1 eV above the measured optical gap.", "The remaining notes are on the crystal's structure and ground state.", "Few compounds of Pa have been made, so a missing competing phase is likelier than usual.", "Where empty 5f levels set the gap, that in r²SCAN can be far narrower than a hybrid functional's, and we haven't tested it against measurement.", "With spin–orbit coupling a gap in r²SCAN is usually too narrow, so it needn't be nearer the real one than the gap without."], "caution": "Some of these results are doubtful; see the notes after them.", "structure": {"cell": {"a": 8.721}, "sites": [["Ba", "8c", 0.25, 0.25, 0.25], ["Lu", "4a", 0, 0, 0], ["Pa", "4b", 0.5, 0.5, 0.5], ["O", "24e", 0.2514, 0, 0]], "relaxed_in": "r²SCAN", "starting_structure": "a guess, made by putting other elements into another crystal's structure, and relaxing or resizing it with learned potentials"}, "values": {"refractive_index_at_long_wavelengths": 1.93, "electronic_permittivity": 3.74, "refractive_index_at_589_nm": 1.96, "abbe_number": 47, "onset_of_direct_absorption_at_1_per_μm_eV": 6.13, "onset_above_band_gap_eV": 0.74, "onset_of_direct_absorption_at_10_per_μm_eV": 6.68, "direct_absorption_at_589_nm_per_μm": 0, "efficiency_of_an_ideal_solar_cell_0.5_μm_thick_by_direct_absorption_percent": 0.0}, "ground_state": {"method": "r²SCAN", "program": "dft", "energy_above_hull_meV_per_atom": 20, "magnetic_order": "none"}, "notes_on_the_results": {"notes": ["Every transition is moved up by 1.79 eV, which makes the least direct gap 5.40 eV, as in HSE06. That is also its band gap.", "The transition across r²SCAN's least direct gap, at X, is forbidden or nearly so: its Kane energy 2|p|²/m is under 0.01 eV. No transition at that point up to 3.0 eV higher has a mean Kane energy of 1 eV.", "Direct absorption that is under 1 per μm, but can still matter in a thick piece, begins at the least direct gap of 5.40 eV.", "Up to 12 eV, the mean ε₂, smoothed by 0.1 eV, has peaks of 4.7 at 7.7 eV and 7.2 at 9.2 eV.", "Spin–orbit coupling, which is left out, narrows the least direct gap by 0.22 eV, and may move the onsets by as much.", "The remaining notes are on the crystal's structure and ground state.", "The crystal lies 20 meV per atom above another structure of this formula, one from our own calculations in space group I4/m."]}, "run_times": {"this_property": ["HSE06 single point with band energies, 2 runs (10 atoms, 3×3×3 k-mesh): 11 s (bands at 1 k-point) and 44 s (bands at 4 k-points) on 16 vCPUs.", "r²SCAN single point with independent-particle optics (10 atoms, 5×5×5 k-mesh, 109 bands, k·p interpolation between the k-points): 39 s on 4 vCPUs (Intel Xeon).", "r²SCAN single point with independent-particle optics (10 atoms, 5×5×5 k-mesh, 1 k-point for the optics, 47 empty bands): 14 s on 4 vCPUs (Intel Xeon).", "Together these used 18 vCPU-minutes."]}}